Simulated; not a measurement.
{"formula": "CaIrAsO6", "space_group": "P-31c", "property": "relaxed structure and formation energy", "method": {"name": "r²SCAN", "program": "dft", "known_error": "On oxides and halides in our tests, it missed measured formation enthalpies by 0.07 eV per atom and volumes by 1% on average. Its competing phases and elements may have used any of our builds. Put on one zero, their energies agreed within 0.13 meV per atom in nine of ten, but about one magnetic run in fifty ended in another state."}, "notes": ["A learned potential took the relaxation's first steps, and DFT finished it. No distortion of lower symmetry was looked for, except any that an order of spins or orbitals brings, so the crystal may be unstable against one.", "The values with spin–orbit coupling rest on a further run, with no atom moved and the spins started along c. All the others leave it out.", "The hull is built from a list of measured and predicted phases of these elements, in the same method. Most of those were relaxed by a learned potential and then loosely by DFT, which in a few left the potential's cell as it was.", "In our tests the cohesive energies of 22 transition metals missed by 0.4 eV per atom on average, and a compound carries its elements' errors in proportion.", "The formation energy is relative to fcc Ca, fcc Ir, black As (not its usual form) and O₂ molecules.", "Our list of phases has no other structure of this formula, so none was compared.", "With spin–orbit coupling a gap in r²SCAN is usually too narrow, so it needn't be nearer the real one than the gap without.", "The magnetic orders were compared without spin–orbit coupling, which is strong on Ir, and can change which is lowest.", "r²SCAN can choose the wrong magnetic order, or give one to a crystal that really has none."], "caution": "Some of these results are doubtful; see the notes after them.", "structure": {"cell": {"a": 5.041, "c": 10.016}, "sites": [["Ca", "2b", 0, 0, 0], ["Ir", "2c", "1/3", "2/3", 0.25], ["As", "2d", "2/3", "1/3", 0.25], ["O", "12i", 0.017, 0.3803, 0.6464]], "relaxed_in": "r²SCAN", "before_relaxation": {"source": "a calculated one from the Alexandria database", "space_group": "P-31c", "cell": {"a": 5.112, "c": 10.133}, "sites": [["Ca", "2b", 0, 0, 0], ["Ir", "2c", "1/3", "2/3", 0.25], ["As", "2d", "2/3", "1/3", 0.25], ["O", "12i", 0.0145, 0.375, 0.6468]]}}, "values": {"formation_energy_eV_per_atom": -1.66, "energy_above_hull_meV_per_atom": 50, "cohesive_energy_eV_per_atom": 4.9, "band_gap_eV": 0.17, "gap_is_direct": false, "least_direct_gap_eV": 0.27, "density_g_per_cm3": 6.08, "volume_Å3_per_atom": 12.24, "magnetic_order": "antiferromagnetic", "kind_of_order_is_decided_in_this_method": false, "net_moment_μB_per_formula_unit": 0.0, "formation_energy_with_spin_orbit_eV_per_atom": -1.667, "band_gap_with_spin_orbit_eV": 0.0, "dimensions_of_bonding": 3, "is_polar": false, "nearest_neighbours_Å": {"As–O": 1.84, "Ir–O": 1.96, "Ca–O": 2.38}, "neighbours": {"Ca": "6 O at 2.38 Å [CaO₆ octahedron, angles 86 to 94°]", "Ir": "6 O at 1.96 Å [IrO₆ octahedron, angles 77 to 95°]", "As": "6 O at 1.84 Å [AsO₆ octahedron, angles 83 to 95°]", "O": "1 As at 1.84 Å, 1 Ir at 1.96 Å (As–O–Ir 100°) and 1 Ca at 2.38 Å"}, "shortest_distances_of_other_pairs_Å": {"Ca–Ir": 3.84}, "lowest_mixture_of_other_formulas": [{"formula": "Ca2As2O7", "space_group": "P-1", "share_of_atoms": 0.611, "formation_energy_eV_per_atom": -2.277, "structure_is_by_analogy": true}, {"formula": "IrO2", "space_group": "P4_2/mnm", "share_of_atoms": 0.333, "formation_energy_eV_per_atom": -0.949, "structure_is_from": "the Materials Project"}, {"formula": "O2", "space_group": "C2/m", "share_of_atoms": 0.056, "formation_energy_eV_per_atom": -0.028, "structure_is_from": "the Materials Project"}], "energy_above_that_mixture_meV_per_atom": 50}, "notes_on_the_results": {"notes": ["Through its 6 O, Ca shares corners with 6 Ir and 6 As. Through its 6 O, Ir shares edges with 3 As, and corners with 6 Ca. Through its 6 O, As shares edges with 3 Ir, and corners with 6 Ca.", "The magnetic order is undecided, since the lowest states are too close to rank with confidence.", "The band gap is indirect, from a point near k = (0.67, −0.33, 0.33) to a point near k = (0.42, −0.21, 0.44). The least direct gap lies at a point near k = (0.62, −0.31, 0.4). Here k is in the reciprocal axes of the conventional cell.", "With spin–orbit coupling it has no gap, as the valence and conduction bands overlap by at least 0.02 eV.", "Without a U, the gap in r²SCAN of a compound with moments on an open d shell can be several times too narrow.", "By the formula's charges, its Ir has four 5d electrons, and in an octahedron spin–orbit coupling usually leaves such an ion with no moment (J = 0). So the real crystal may well have no moments on Ir, and no order of them. In our tests K₂OsBr₆ and Ba₂YIrO₆ kept their moments even with the coupling, though both are really non-magnetic (Warzanowski et al., doi:10.1103/PhysRevB.108.125120, 2023; and Hammerath et al., arXiv:1707.06027, 2017)."]}, "run_times": {"relaxation_and_ground_state": ["The learned potential PET-MAD, first guess at the structure, which DFT may not use (18 atoms): 11 s on 4 vCPUs (Intel Xeon).", "r²SCAN single point, 5 runs (18 atoms): from 9 s (108 k-points, light settings) to 21 s (108 k-points, spin-polarised, light settings) on 4 vCPUs (AMD EPYC), summing to 74 s.", "r²SCAN single point, 6 runs (spin-polarised): from 9 s (36 atoms, 48 k-points, light settings) to 18 s (18 atoms, 256 k-points) on 16 vCPUs (AMD EPYC), summing to 83 s.", "r²SCAN relaxation (18 atoms, 256 k-points, spin-polarised, 7 steps): 26 s on 16 vCPUs (AMD EPYC).", "r²SCAN single point with band energies, 3 runs (18 atoms, 256 k-points, spin-polarised): from 18 s (bands at 12 k-points) to 32 s (bands at 60 k-points) on 16 vCPUs (AMD EPYC), summing to 81 s.", "r²SCAN single point with band energies (18 atoms, 75 k-points, bands at 13 k-points, spin-polarised): 27 s on 4 vCPUs (AMD EPYC).", "r²SCAN+SOC single point with band energies, 2 runs (18 atoms, 75 k-points): 74 s (bands at 13 k-points) and 5.5 min (with a search for the band edges over many further k-points) on 16 vCPUs (AMD EPYC).", "Together these used 2.8 vCPU-hours."]}}